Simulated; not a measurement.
{"formula": "SrMg2Ga6", "space_group": "Immm", "property": "electric field gradients and quadrupole couplings", "method": {"name": "r²SCAN", "program": "dft", "known_error": "In our tests on 74 crystals, 83 quadrupole couplings of various elements lay typically 10% from the measured ones, and within 25% four times in five, though small ones can be far off."}, "notes": ["The gradients are for atoms at rest. Vzz is the tensor's principal value of largest size. A coupling is the size of eQVzz/h, for the isotope's tabulated quadrupole moment Q (Stone, IAEA, INDC(NDS)-0833, 2021). A site's number counts its element's sites in the structure's order."], "caution": "Some of these results are doubtful; see the notes after them.", "values": {"sites": {"Sr": {"Vzz_1e21_V_per_m2": 4.2, "asymmetry": 0.41, "isotope": "87Sr", "quadrupole_coupling_size_MHz": 31.0, "highest_NQR_line_MHz": 5.09}, "Mg": {"Vzz_1e21_V_per_m2": -0.85, "asymmetry": 0.23, "isotope": "25Mg", "quadrupole_coupling_size_MHz": 4.09, "highest_NQR_line_MHz": 1.22}, "Ga1": {"Vzz_1e21_V_per_m2": 2.15, "asymmetry": 0.31, "Vzz_axis": "along a", "isotope": "69Ga", "quadrupole_coupling_size_MHz": 8.91, "highest_NQR_line_MHz": 4.53}, "Ga2": {"Vzz_1e21_V_per_m2": -3.39, "asymmetry": 0.29, "Vzz_axis": "at 12° to its shortest bond (to Ga)", "isotope": "69Ga", "quadrupole_coupling_size_MHz": 14.0, "highest_NQR_line_MHz": 7.09}}}, "structure": {"cell": {"a": 4.236, "b": 7.322, "c": 12.128}, "sites": [["Sr", "2a", 0, 0, 0], ["Mg", "4j", 0.5, 0, 0.3798], ["Ga", "4h", 0, 0.1703, 0.5], ["Ga", "8l", 0, 0.3058, 0.3075]], "relaxed_in": "r²SCAN", "starting_structure": "a calculated one from the Alexandria database"}, "ground_state": {"method": "r²SCAN", "program": "dft", "energy_above_hull_meV_per_atom": 44, "magnetic_order": "none"}, "notes_on_the_results": {"notes": ["By Löwdin's projections, Ga1's p orbital along the axis of Vzz holds 1.02 electrons, and the two across it 0.84 each on average; Ga2's p orbital along the axis of Vzz holds 0.84 electrons, and the two across it 0.75 each on average. These counts move charge from anions to cations, so they compare only between sites with like neighbours, and to about 0.03 electron. In our tests an imbalance of under 0.2 electron followed the gradient poorly.", "At Sr and Mg, a coarser mesh of k-points may change the gradient by up to a quarter, or by 0.04 × 10²¹ V/m² where it is small."]}, "run_times": {"this_property": ["r²SCAN single point with electric field gradients, 2 runs (9 atoms): 13 s (1,080 k-points) and 19 s (2,304 k-points) on 16 vCPUs (AMD EPYC).", "r²SCAN single point (9 atoms, 480 k-points): 29 s on 4 vCPUs (AMD EPYC).", "Together these used 10 vCPU-minutes."]}}